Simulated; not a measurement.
{"formula": "Cs2PaSeI5", "space_group": "I4mm", "property": "Bader charges", "method": {"name": "r²SCAN+rVV10, with Bader's analysis of the density", "program": "our DFT code", "known_error": "In our tests on over 100 crystals, our DFT code's and VASP's mean charges of an element differed by 0.01 e in the median, and by about 0.3 e at most, in perchlorates, where our DFT code's match a calculation with all the electrons."}, "notes": ["A Bader charge is not an oxidation state: in a salt it's usually smaller, and in an alloy it also counts how the atoms share the space.", "Our own script averages the atoms' charges, and gives any maximum of the density on a bond between two like atoms of a non-metal or metalloid to those atoms.", "The values leave out spin–orbit coupling.", "The remaining notes are on the crystal's structure and ground state.", "Few compounds of Pa have been made, so a missing competing phase is likelier than usual.", "Where empty 5f levels set the gap, that in r²SCAN+rVV10 can be far narrower than a hybrid functional's, and we haven't tested it against measurement.", "With spin–orbit coupling a gap in r²SCAN+rVV10 is usually too narrow, so it needn't be nearer the real one than the gap without."], "values": {"mean_charges_e": {"Cs": 0.84, "Pa": 2.11, "Se": -0.88, "I": -0.58}, "mean_basin_volumes_Å3": {"Cs": 40.9, "Pa": 20.8, "Se": 44.1, "I": 49.5}}, "structure": {"cell": {"a": 8.256, "c": 11.571}, "sites": [["Cs", "4b", 0, 0.5, 0], ["Pa", "2a", 0, 0, 0.234], ["Se", "2a", 0, 0, 0.0142], ["I", "2a", 0, 0, 0.4961], ["I", "8c", 0.2438, 0.2438, 0.7513]], "relaxed_in": "r²SCAN+rVV10", "starting_structure": "a calculated one from the Alexandria database"}, "ground_state": {"method": "r²SCAN+rVV10", "program": "our DFT code", "energy_above_hull_meV_per_atom": 18, "magnetic_order": "none"}, "run_times": {"this_property": ["Our DFT code, r²SCAN+rVV10 single point with Bader charges (9 atoms, 5×5×5 k-mesh): 79 s on 4 vCPUs (Intel Xeon)."]}}